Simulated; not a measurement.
{"formula": "TlTaS4", "space_group": "C2/c", "property": "orbital make-up of the electronic states", "method": {"name": "r²SCAN+rVV10, with Löwdin's projections of the states", "program": "our DFT code", "known_error": "In our tests on 61 crystals, our DFT code and VASP agreed within 0.05 eV on a centre and 1 point on a share nine times in ten, but another choice of orbitals often changes a share by 10 to 60% of itself, and typically moves a centre by 0.1 eV, or by 0.3 for an early metal's d and 0.7 for a metal's p."}, "notes": ["Our DFT code projects the states on free atoms' orbitals, made orthogonal by Löwdin's method, and our own script averages over energy, so counts and shares are approximate.", "A shell's centre is the mean energy of the middle 80% of its filled states, over all its element's atoms, and its marks are the means around their 10% and 90% points. Its count includes its share of the bonds, so a formally empty shell has one too.", "Energies are from the valence-band top, and states are counted down to −17 eV. A shell may have gaps between its marks, so its centre is a mean and needn't be a level. Weight in a distant band can pull a mark far out, and the centre too.", "The shares of the highest filled and the lowest empty state are means over any states that are degenerate with them. Those within 0.3 eV can differ, since a flatter band nearby can outweigh that state.", "The rest of the states lies in shells that aren't named, such as most elements' outer s, or in no orbital, as between the atoms. Most metals' empty p shells aren't projected on, so their neighbours' counts and shares take in part of that weight.", "These states are calculated without spin–orbit coupling, which would split Ta 5d and Tl 6p.", "The remaining notes are on the crystal's structure and ground state.", "The gap in r²SCAN+rVV10 is typically 20 to 30% too narrow, by our tests."], "values": {"filled_shells": {"Tl 6s": {"electrons_per_atom": 1.9, "centre_eV": -4.21, "lower_mark_eV": -6.1, "upper_mark_eV": -1.4}, "Tl 6p": {"electrons_per_atom": 0.9, "centre_eV": null, "lower_mark_eV": null, "upper_mark_eV": -0.8}, "Ta 5d": {"electrons_per_atom": 3.6, "centre_eV": null, "lower_mark_eV": null, "upper_mark_eV": -1.5}, "S 3p": {"electrons_per_atom": 4.4, "centre_eV": -2.92, "lower_mark_eV": -5.6, "upper_mark_eV": -0.7}}, "shares_within_0.3_eV_of_the_valence_band_top_percent": {"S 3p": 76, "Tl 6s": 10, "Ta 5d": 7, "Tl 6p": 4, "the rest": 2}, "shares_within_0.3_eV_of_the_conduction_band_bottom_percent": {"Ta 5d": 56, "S 3p": 29, "Tl 6p": 7, "Tl 6s": 1, "the rest": 7}, "shares_of_the_highest_filled_state_percent": {"S 3p": 76, "Ta 5d": 10, "Tl 6s": 10, "Tl 6p": 1, "the rest": 3}, "shares_of_the_lowest_empty_state_percent": {"Ta 5d": 57, "S 3p": 27, "Tl 6p": 11, "the rest": 5}}, "structure": {"cell": {"a": 7.819, "b": 11.897, "c": 6.526, "beta": 92.32}, "sites": [["Tl", "4e", 0, 0.1353, 0.25], ["Ta", "4e", 0, 0.5605, 0.25], ["S", "8f", 0.1091, 0.2568, 0.665], ["S", "8f", 0.2056, 0.474, 0.03]], "relaxed_in": "r²SCAN+rVV10", "starting_structure": "a calculated one from the Alexandria database"}, "ground_state": {"method": "r²SCAN+rVV10", "program": "our DFT code", "energy_above_hull_meV_per_atom": 66, "magnetic_order": "none"}, "notes_on_the_results": {"notes": ["Part of Tl 6p lies far down, among the s bands, which pull its lower mark down to −13.6 eV, and can pull its centre too, which comes out at −5.25 eV, so neither is given as a value.", "Part of Ta 5d lies far down, among the s bands, which pull its lower mark down to −10.7 eV, and can pull its centre too, which comes out at −3.94 eV, so neither is given as a value."]}, "run_times": {"this_property": ["Our DFT code, r²SCAN+rVV10 single point with density of states (12 atoms, 4×4×4 k-mesh, 9×9×9 k-mesh for the density of states): 36 s on 16 vCPUs (Intel Xeon)."]}}